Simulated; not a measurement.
{"material": "amorphous B₀.₆Al₀.₄O₁.₅ on GaN", "family": "amorphous insulators on GaN and silicon carbide", "design": {"channel": "GaN", "host": "B", "guest": "Al", "share": 0.4, "nitrogen": 0}, "what": "one periodic stack of amorphous B₀.₆Al₀.₄O₁.₅ and GaN(0001), with two interfaces", "formula": "Al22Ga120B32H18N120O90", "method": "Quenched from the melt with the learned potential PET-MAD, and partly relaxed in r²SCAN with the channel's inner planes held. The barriers use this stack's line-up, HSE06 edges for the channel, and dielectric-dependent PBE0 edges for the vibrating glass. The channel is two mirrored halves, whose backs are capped with hydrogen and face each other across a gap.", "check_against_measurements": {"summary": "Barriers for holes were compared with 18 photoemission values from three groups, mostly of simple oxides on GaN. A change of insulator within one group's values was 0.63 eV off, against 1.03 eV for predicting no change, but among the metal oxides alone it was hardly better than predicting no change. Barriers for electrons failed the same check (1.6 eV off, no better than no change), and oxynitrides, the interface's own dipole and the other properties are unchecked.", "properties": {"barrier for holes": {"bar": "missed, with an error in a change of 0.63 eV, where 0.5 was allowed and predicting no change gives 1.03", "least_change_taken_as_resolved": "0.65 eV"}}, "failed": {"barrier for electrons": "an error in a change of 1.63 eV, against a bar of 0.50 and 1.60 for predicting no change"}}, "known_limit": "Against 12 measured cases on GaN and SiC, ten of this method's conduction edges were within about 0.8 eV, as often high as low. MgO's was about 3 eV too low, and that of an oxide of Al and Ti 1.5 eV too high. So a change in the barrier for electrons between insulators was no better than predicting none.", "caveats": ["By our own rule, a cell is partly crystallised if its cations' strongest Bragg peak is over half a perfect crystal's. Glassy ones have 0.15 to 0.4 of it, and some lie between.", "The hybrid's gaps of these glasses can miss those of real films by about 2 eV either way. Silica's is 9.9 eV against a measured 8.9 (Afanas'ev and Stesmans, 2000), and MgO's barriers on GaN are 2.3 eV for holes and 0.1 for electrons, against a measured 1.2 and 2.8 (Supardan and colleagues, 2019)."], "quench_ps": 13.8, "partly_crystallised": false, "strongest_bragg_peak_of_the_cations": 0.169, "barriers_ev": {"electrons": 4.108, "holes": 1.557}, "r2scan_gap_at_one_k_point_ev": 1.573, "largest_force_left_ev_angstrom": 0.19, "structure_from_learned_potential": {"lattice_angstrom": [[9.567, 5.524, 0.0], [-9.567, 5.524, 0.0], [0.0, 0.0, 47.845]], "sites_fractional": [["Ga", 0.0066, 0.5098, 0.5872], ["Ga", 0.1641, 0.8406, 0.5824], ["Ga", 0.9998, 0.9994, 0.587], ["Ga", 0.1831, 0.3451, 0.5898], ["Ga", 0.3339, 0.6684, 0.5847], ["Ga", 0.3398, 0.1739, 0.5864], ["Ga", 0.5047, 0.4989, 0.5879], ["Ga", 0.6666, 0.8342, 0.5861], ["Ga", 0.4959, 0.006, 0.585], ["Ga", 0.665, 0.3403, 0.5913], ["Ga", 0.8264, 0.6619, 0.5853], ["Ga", 0.837, 0.1703, 0.5815], ["N", 0.1687, 0.6739, 0.5723], ["N", 0.3317, 0.0066, 0.5708], ["N", 0.1674, 0.1702, 0.5759], ["N", 0.3371, 0.5056, 0.572], ["N", 0.5003, 0.839, 0.5741], ["N", 0.5047, 0.335, 0.5724], ["N", 0.6633, 0.6702, 0.5718], ["N", 0.8354, 0.002, 0.5734], ["N", 0.6688, 0.1684, 0.5732], ["N", 0.8375, 0.4969, 0.5738], ["N", 0.9947, 0.8348, 0.5717], ["N", 0.0065, 0.3395, 0.5743], ["Ga", 0.1666, 0.6669, 0.5316], ["Ga", 0.3334, 0.0017, 0.531], ["Ga", 0.1673, 0.1679, 0.5333], ["Ga", 0.3341, 0.4999, 0.5322], ["Ga", 0.5001, 0.8339, 0.5324], ["Ga", 0.5016, 0.3342, 0.5325], ["Ga", 0.6652, 0.666, 0.5319], ["Ga", 0.8335, 0.999, 0.5318], ["Ga", 0.6662, 0.1678, 0.5322], ["Ga", 0.8332, 0.4982, 0.5329], ["Ga", 0.9985, 0.8332, 0.5315], ["Ga", 0.0026, 0.3358, 0.5325], ["N", 0.0, 0.5, 0.5188], ["N", 0.1667, 0.8333, 0.5188], ["N", 0.0, 0.0, 0.5188], ["N", 0.1667, 0.3333, 0.5188], ["N", 0.3333, 0.6667, 0.5188], ["N", 0.3333, 0.1667, 0.5188], ["N", 0.5, 0.5, 0.5188], ["N", 0.6667, 0.8333, 0.5188], ["N", 0.5, 0.0, 0.5188], ["N", 0.6667, 0.3333, 0.5188], ["N", 0.8333, 0.6667, 0.5188], ["N", 0.8333, 0.1667, 0.5188], ["Ga", 0.0, 0.5, 0.4779], ["Ga", 0.1667, 0.8333, 0.4779], ["Ga", 0.0, 0.0, 0.4779], ["Ga", 0.1667, 0.3333, 0.4779], ["Ga", 0.3333, 0.6667, 0.4779], ["Ga", 0.3333, 0.1667, 0.4779], ["Ga", 0.5, 0.5, 0.4779], ["Ga", 0.6667, 0.8333, 0.4779], ["Ga", 0.5, 0.0, 0.4779], ["Ga", 0.6667, 0.3333, 0.4779], ["Ga", 0.8333, 0.6667, 0.4779], ["Ga", 0.8333, 0.1667, 0.4779], ["N", 0.1667, 0.6667, 0.4645], ["N", 0.3333, 1.0, 0.4645], ["N", 0.1667, 0.1667, 0.4645], ["N", 0.3333, 0.5, 0.4645], ["N", 0.5, 0.8333, 0.4645], ["N", 0.5, 0.3333, 0.4645], ["N", 0.6667, 0.6667, 0.4645], ["N", 0.8333, 1.0, 0.4645], ["N", 0.6667, 0.1667, 0.4645], ["N", 0.8333, 0.5, 0.4645], ["N", 0.0, 0.8333, 0.4645], ["N", 1.0, 0.3333, 0.4645], ["Ga", 0.1667, 0.6667, 0.4236], ["Ga", 0.3333, 1.0, 0.4236], ["Ga", 0.1667, 0.1667, 0.4236], ["Ga", 0.3333, 0.5, 0.4236], ["Ga", 0.5, 0.8333, 0.4236], ["Ga", 0.5, 0.3333, 0.4236], ["Ga", 0.6667, 0.6667, 0.4236], ["Ga", 0.8333, 1.0, 0.4236], ["Ga", 0.6667, 0.1667, 0.4236], ["Ga", 0.8333, 0.5, 0.4236], ["Ga", 0.0, 0.8333, 0.4236], ["Ga", 1.0, 0.3333, 0.4236], ["N", 0.0, 0.5, 0.4102], ["N", 0.1667, 0.8333, 0.4102], ["N", 0.0, 0.0, 0.4102], ["N", 0.1667, 0.3333, 0.4102], ["N", 0.3333, 0.6667, 0.4102], ["N", 0.3333, 0.1667, 0.4102], ["N", 0.5, 0.5, 0.4102], ["N", 0.6667, 0.8333, 0.4102], ["N", 0.5, 0.0, 0.4102], ["N", 0.6667, 0.3333, 0.4102], ["N", 0.8333, 0.6667, 0.4102], ["N", 0.8333, 0.1667, 0.4102], ["Ga", 0.0, 0.5, 0.3693], ["Ga", 0.1667, 0.8333, 0.3693], ["Ga", 0.0, 0.0, 0.3693], ["Ga", 0.1667, 0.3333, 0.3693], ["Ga", 0.3333, 0.6667, 0.3693], ["Ga", 0.3333, 0.1667, 0.3693], ["Ga", 0.5, 0.5, 0.3693], ["Ga", 0.6667, 0.8333, 0.3693], ["Ga", 0.5, 0.0, 0.3693], ["Ga", 0.6667, 0.3333, 0.3693], ["Ga", 0.8333, 0.6667, 0.3693], ["Ga", 0.8333, 0.1667, 0.3693], ["N", 0.1667, 0.6667, 0.3559], ["N", 0.3333, 1.0, 0.3559], ["N", 0.1667, 0.1667, 0.3559], ["N", 0.3333, 0.5, 0.3559], ["N", 0.5, 0.8333, 0.3559], ["N", 0.5, 0.3333, 0.3559], ["N", 0.6667, 0.6667, 0.3559], ["N", 0.8333, 1.0, 0.3559], ["N", 0.6667, 0.1667, 0.3559], ["N", 0.8333, 0.5, 0.3559], ["N", 0.0, 0.8333, 0.3559], ["N", 1.0, 0.3333, 0.3559], ["H", 0.3333, 1.0, 0.3346], ["H", 0.1667, 0.1667, 0.3346], ["H", 0.3333, 0.5, 0.3346], ["H", 0.5, 0.8333, 0.3346], ["H", 0.6667, 0.6667, 0.3346], ["H", 0.6667, 0.1667, 0.3346], ["H", 0.8333, 0.5, 0.3346], ["H", 0.0, 0.8333, 0.3346], ["H", 1.0, 0.3333, 0.3346], ["Ga", 0.9992, 0.4963, 0.0006], ["Ga", 0.1677, 0.8333, 0.0013], ["Ga", 0.9974, 0.9917, 0.002], ["Ga", 0.1747, 0.3301, 0.0023], ["Ga", 0.3292, 0.6659, 0.9965], ["Ga", 0.336, 0.16, 0.9993], ["Ga", 0.4998, 0.4992, 0.9998], ["Ga", 0.6687, 0.8328, 0.9995], ["Ga", 0.5063, 0.0043, 0.0029], ["Ga", 0.669, 0.3356, 0.0005], ["Ga", 0.8376, 0.6651, 0.0016], ["Ga", 0.8339, 0.1693, 0.9994], ["N", 0.1656, 0.6638, 0.0128], ["N", 0.3351, 0.9975, 0.0149], ["N", 0.1681, 0.1601, 0.0141], ["N", 0.3361, 0.5041, 0.0128], ["N", 0.4985, 0.8297, 0.012], ["N", 0.4979, 0.3316, 0.0125], ["N", 0.6671, 0.6635, 0.0129], ["N", 0.8337, 0.0024, 0.0129], ["N", 0.6733, 0.1716, 0.0148], ["N", 0.8349, 0.4975, 0.0146], ["N", 0.0008, 0.8297, 0.0155], ["N", 0.0054, 0.3301, 0.0129], ["Ga", 0.167, 0.6663, 0.0538], ["Ga", 0.3331, 0.0, 0.0549], ["Ga", 0.1672, 0.1653, 0.0545], ["Ga", 0.3342, 0.5017, 0.054], ["Ga", 0.4992, 0.8318, 0.0536], ["Ga", 0.4994, 0.3328, 0.0539], ["Ga", 0.6668, 0.6661, 0.054], ["Ga", 0.8333, 0.0008, 0.054], ["Ga", 0.6682, 0.1679, 0.0549], ["Ga", 0.8337, 0.4996, 0.0547], ["Ga", 0.0004, 0.8328, 0.0553], ["Ga", 0.0003, 0.3325, 0.0541], ["N", 0.0, 0.5, 0.0677], ["N", 0.1667, 0.8333, 0.0677], ["N", 0.0, 0.0, 0.0677], ["N", 0.1667, 0.3333, 0.0677], ["N", 0.3333, 0.6667, 0.0677], ["N", 0.3333, 0.1667, 0.0677], ["N", 0.5, 0.5, 0.0677], ["N", 0.6667, 0.8333, 0.0677], ["N", 0.5, 0.0, 0.0677], ["N", 0.6667, 0.3333, 0.0677], ["N", 0.8333, 0.6667, 0.0677], ["N", 0.8333, 0.1667, 0.0677], ["Ga", 0.0, 0.5, 0.1086], ["Ga", 0.1667, 0.8333, 0.1086], ["Ga", 0.0, 0.0, 0.1086], ["Ga", 0.1667, 0.3333, 0.1086], ["Ga", 0.3333, 0.6667, 0.1086], ["Ga", 0.3333, 0.1667, 0.1086], ["Ga", 0.5, 0.5, 0.1086], ["Ga", 0.6667, 0.8333, 0.1086], ["Ga", 0.5, 0.0, 0.1086], ["Ga", 0.6667, 0.3333, 0.1086], ["Ga", 0.8333, 0.6667, 0.1086], ["Ga", 0.8333, 0.1667, 0.1086], ["N", 0.1667, 0.6667, 0.1219], ["N", 0.3333, 1.0, 0.1219], ["N", 0.1667, 0.1667, 0.1219], ["N", 0.3333, 0.5, 0.1219], ["N", 0.5, 0.8333, 0.1219], ["N", 0.5, 0.3333, 0.1219], ["N", 0.6667, 0.6667, 0.1219], ["N", 0.8333, 1.0, 0.1219], ["N", 0.6667, 0.1667, 0.1219], ["N", 0.8333, 0.5, 0.1219], ["N", 0.0, 0.8333, 0.1219], ["N", 1.0, 0.3333, 0.1219], ["Ga", 0.1667, 0.6667, 0.1628], ["Ga", 0.3333, 1.0, 0.1628], ["Ga", 0.1667, 0.1667, 0.1628], ["Ga", 0.3333, 0.5, 0.1628], ["Ga", 0.5, 0.8333, 0.1628], ["Ga", 0.5, 0.3333, 0.1628], ["Ga", 0.6667, 0.6667, 0.1628], ["Ga", 0.8333, 1.0, 0.1628], ["Ga", 0.6667, 0.1667, 0.1628], ["Ga", 0.8333, 0.5, 0.1628], ["Ga", 0.0, 0.8333, 0.1628], ["Ga", 1.0, 0.3333, 0.1628], ["N", 0.0, 0.5, 0.1762], ["N", 0.1667, 0.8333, 0.1762], ["N", 0.0, 0.0, 0.1762], ["N", 0.1667, 0.3333, 0.1762], ["N", 0.3333, 0.6667, 0.1762], ["N", 0.3333, 0.1667, 0.1762], ["N", 0.5, 0.5, 0.1762], ["N", 0.6667, 0.8333, 0.1762], ["N", 0.5, 0.0, 0.1762], ["N", 0.6667, 0.3333, 0.1762], ["N", 0.8333, 0.6667, 0.1762], ["N", 0.8333, 0.1667, 0.1762], ["Ga", 0.0, 0.5, 0.2171], ["Ga", 0.1667, 0.8333, 0.2171], ["Ga", 0.0, 0.0, 0.2171], ["Ga", 0.1667, 0.3333, 0.2171], ["Ga", 0.3333, 0.6667, 0.2171], ["Ga", 0.3333, 0.1667, 0.2171], ["Ga", 0.5, 0.5, 0.2171], ["Ga", 0.6667, 0.8333, 0.2171], ["Ga", 0.5, 0.0, 0.2171], ["Ga", 0.6667, 0.3333, 0.2171], ["Ga", 0.8333, 0.6667, 0.2171], ["Ga", 0.8333, 0.1667, 0.2171], ["N", 0.1667, 0.6667, 0.2305], ["N", 0.3333, 1.0, 0.2305], ["N", 0.1667, 0.1667, 0.2305], ["N", 0.3333, 0.5, 0.2305], ["N", 0.5, 0.8333, 0.2305], ["N", 0.5, 0.3333, 0.2305], ["N", 0.6667, 0.6667, 0.2305], ["N", 0.8333, 1.0, 0.2305], ["N", 0.6667, 0.1667, 0.2305], ["N", 0.8333, 0.5, 0.2305], ["N", 0.0, 0.8333, 0.2305], ["N", 1.0, 0.3333, 0.2305], ["H", 0.3333, 1.0, 0.2518], ["H", 0.1667, 0.1667, 0.2518], ["H", 0.3333, 0.5, 0.2518], ["H", 0.5, 0.8333, 0.2518], ["H", 0.6667, 0.6667, 0.2518], ["H", 0.6667, 0.1667, 0.2518], ["H", 0.8333, 0.5, 0.2518], ["H", 0.0, 0.8333, 0.2518], ["H", 1.0, 0.3333, 0.2518], ["O", 0.629, 0.9283, 0.9257], ["O", 0.2245, 0.307, 0.9652], ["Al", 0.6361, 0.6705, 0.8247], ["O", 0.4659, 0.9765, 0.702], ["O", 0.3023, 0.6328, 0.6225], ["O", 0.1655, 0.0967, 0.7865], ["Al", 0.3653, 0.7135, 0.6602], ["O", 0.3425, 0.8275, 0.9283], ["O", 0.5926, 0.0411, 0.8377], ["Al", 0.2576, 0.7283, 0.8656], ["O", 0.5625, 0.6879, 0.926], ["O", 0.2189, 0.8566, 0.7111], ["B", 0.2924, 0.9007, 0.6337], ["O", 0.2648, 0.2261, 0.8504], ["O", 0.3214, 0.1294, 0.9599], ["O", 0.6518, 0.538, 0.7096], ["O", 0.2919, 0.2677, 0.7539], ["B", 0.7016, 0.2686, 0.7606], ["O", 0.2301, 0.5974, 0.9094], ["O", 0.9031, 0.7143, 0.6237], ["O", 0.947, 0.148, 0.63], ["B", 0.6497, 0.1706, 0.8294], ["O", 0.5032, 0.0878, 0.9179], ["O", 0.8442, 0.1535, 0.7169], ["B", 0.2857, 0.2081, 0.7792], ["Al", 0.1674, 0.4117, 0.9039], ["O", 0.2042, 0.5438, 0.664], ["Al", 0.0053, 0.0578, 0.7721], ["O", 0.6804, 0.2201, 0.734], ["B", 0.5258, 0.2556, 0.7974], ["O", 0.2962, 0.6333, 0.9586], ["O", 0.8259, 0.2106, 0.9595], ["O", 0.1225, 0.9635, 0.9187], ["B", 0.0031, 0.7285, 0.8928], ["O", 0.9281, 0.399, 0.8775], ["B", 0.4141, 0.3313, 0.6362], ["B", 0.8922, 0.3649, 0.9035], ["O", 0.167, 0.8832, 0.6214], ["Al", 0.6313, 0.5034, 0.6752], ["B", 0.5733, 0.5782, 0.9355], ["O", 0.0626, 0.816, 0.8093], ["O", 0.7023, 0.6989, 0.7462], ["B", 0.2852, 0.681, 0.9326], ["O", 0.3765, 0.4024, 0.6178], ["O", 0.8239, 0.3232, 0.774], ["O", 0.9961, 0.9654, 0.6273], ["O", 0.6776, 0.1682, 0.6875], ["O", 0.9526, 0.7943, 0.7205], ["Al", 0.6447, 0.1986, 0.9428], ["B", 0.5365, 0.0895, 0.6845], ["B", 0.7708, 0.6063, 0.6361], ["B", 0.0183, 0.8427, 0.6372], ["O", 0.0481, 0.5497, 0.6271], ["O", 0.7446, 0.9328, 0.8703], ["O", 0.7867, 0.5157, 0.6573], ["O", 0.5801, 0.2613, 0.772], ["O", 0.5629, 0.7729, 0.8248], ["B", 0.4923, 0.1534, 0.636], ["B", 0.6205, 0.5673, 0.7346], ["O", 0.9289, 0.1371, 0.7878], ["O", 0.9862, 0.461, 0.9626], ["O", 0.0413, 0.4136, 0.8183], ["B", 0.1693, 0.8264, 0.8215], ["O", 0.1845, 0.8531, 0.9628], ["O", 0.985, 0.3428, 0.9213], ["B", 0.9507, 0.8879, 0.7365], ["Al", 0.1632, 0.1212, 0.9492], ["O", 0.6832, 0.5241, 0.6132], ["O", 0.4686, 0.1189, 0.6644], ["O", 0.7957, 0.2553, 0.828], ["O", 0.4793, 0.3786, 0.6604], ["B", 0.1561, 0.207, 0.8655], ["O", 0.4689, 0.4921, 0.959], ["O", 0.4421, 0.8387, 0.8749], ["O", 0.9682, 0.6642, 0.9202], ["O", 0.273, 0.8319, 0.833], ["O", 0.4232, 0.9986, 0.6215], ["O", 0.9269, 0.3254, 0.6566], ["B", 0.183, 0.4746, 0.8285], ["B", 0.3375, 0.8602, 0.7038], ["B", 0.1713, 0.5295, 0.6347], ["B", 0.9948, 0.2841, 0.6398], ["O", 0.7534, 0.6603, 0.7931], ["O", 0.1285, 0.3065, 0.8743], ["Al", 0.8884, 0.6922, 0.8195], ["O", 0.5417, 0.4991, 0.8338], ["B", 0.0903, 0.0528, 0.9038], ["O", 0.9107, 0.862, 0.7662], ["B", 0.2022, 0.367, 0.7102], ["O", 0.9919, 0.0276, 0.7329], ["O", 0.3319, 0.7308, 0.699], ["O", 0.6611, 0.539, 0.9275], ["O", 0.4007, 0.2684, 0.7985], ["O", 0.2637, 0.4291, 0.8171], ["Al", 0.3557, 0.9869, 0.9461], ["O", 0.3841, 0.197, 0.6262], ["O", 0.5169, 0.0547, 0.9666], ["O", 0.1462, 0.4451, 0.7198], ["O", 0.0325, 0.8352, 0.6645], ["O", 0.8149, 0.7775, 0.8375], ["B", 0.6333, 0.7429, 0.6456], ["O", 0.7796, 0.3543, 0.9182], ["Al", 0.9339, 0.4901, 0.6583], ["O", 0.6221, 0.2398, 0.6244], ["O", 0.1135, 0.7392, 0.8785], ["O", 0.6805, 0.3554, 0.9623], ["Al", 0.5951, 0.8942, 0.8505], ["O", 0.2135, 0.5702, 0.8491], ["B", 0.9493, 0.0381, 0.645], ["O", 0.5137, 0.4721, 0.7508], ["Al", 0.0237, 0.8167, 0.9452], ["O", 0.0598, 0.0541, 0.8751], ["Al", 0.1643, 0.5746, 0.6985], ["O", 0.0194, 0.9728, 0.9646], ["O", 0.9209, 0.7824, 0.8857], ["Al", 0.8694, 0.8849, 0.8675], ["O", 0.8855, 0.5515, 0.8327], ["O", 0.9196, 0.0142, 0.6717], ["Al", 0.3743, 0.3694, 0.8288], ["Al", 0.9185, 0.4252, 0.8422], ["O", 0.311, 0.4174, 0.9214], ["O", 0.0992, 0.1591, 0.9193], ["B", 0.7811, 0.7344, 0.7693], ["O", 0.1221, 0.3796, 0.6265], ["Al", 0.9629, 0.1142, 0.7025], ["O", 0.5678, 0.2295, 0.8218], ["B", 0.7397, 0.1794, 0.7134], ["O", 0.6946, 0.6606, 0.6537], ["O", 0.5273, 0.7291, 0.6613], ["B", 0.933, 0.3381, 0.9494], ["B", 0.6314, 0.8207, 0.9381], ["Al", 0.0551, 0.7736, 0.6956], ["O", 0.689, 0.8305, 0.6236], ["B", 0.3854, 0.3861, 0.7399], ["Al", 0.9059, 0.271, 0.7977], ["O", 0.0188, 0.594, 0.6892], ["O", 0.6982, 0.8329, 0.9627], ["O", 0.8798, 0.6677, 0.9647], ["O", 0.3439, 0.4175, 0.7159], ["B", 0.331, 0.4096, 0.9481], ["Al", 0.4949, 0.9271, 0.907], ["O", 0.1289, 0.2491, 0.6956], ["O", 0.2918, 0.8218, 0.6541], ["Al", 0.8019, 0.5202, 0.9389]]}, "structure_after_r2scan": {"lattice_angstrom": [[9.567, 5.524, 0.0], [-9.567, 5.524, 0.0], [0.0, 0.0, 47.845]], "sites_fractional": [["Ga", 0.0055, 0.5086, 0.5875], ["Ga", 0.1638, 0.84, 0.5828], ["Ga", 0.999, 0.9986, 0.5874], ["Ga", 0.1835, 0.3443, 0.5901], ["Ga", 0.3327, 0.6671, 0.5852], ["Ga", 0.339, 0.1726, 0.5864], ["Ga", 0.5044, 0.4979, 0.5878], ["Ga", 0.6659, 0.8327, 0.5865], ["Ga", 0.4958, 0.0051, 0.5852], ["Ga", 0.6641, 0.3386, 0.5909], ["Ga", 0.8251, 0.661, 0.5858], ["Ga", 0.8369, 0.1691, 0.5819], ["N", 0.1679, 0.6731, 0.5726], ["N", 0.3315, 0.0058, 0.5709], ["N", 0.1667, 0.1692, 0.5759], ["N", 0.3364, 0.5051, 0.5721], ["N", 0.4997, 0.8377, 0.5743], ["N", 0.5038, 0.334, 0.5723], ["N", 0.6631, 0.6698, 0.5717], ["N", 0.8348, 0.0005, 0.5736], ["N", 0.6685, 0.167, 0.5732], ["N", 0.8368, 0.4968, 0.5739], ["N", 0.9945, 0.8342, 0.572], ["N", 0.0062, 0.3387, 0.5745], ["Ga", 0.1666, 0.6669, 0.5319], ["Ga", 0.3333, 0.0015, 0.5311], ["Ga", 0.1671, 0.1677, 0.5334], ["Ga", 0.334, 0.5, 0.5323], ["Ga", 0.5, 0.8337, 0.5326], ["Ga", 0.5014, 0.3341, 0.5324], ["Ga", 0.6653, 0.666, 0.5319], ["Ga", 0.8334, 0.9988, 0.532], ["Ga", 0.6662, 0.1677, 0.5323], ["Ga", 0.8332, 0.4984, 0.533], ["Ga", 0.9984, 0.8332, 0.5317], ["Ga", 0.0025, 0.3358, 0.5327], ["N", 0.0, 0.5, 0.5188], ["N", 0.1667, 0.8333, 0.5188], ["N", 0.0, 0.0, 0.5188], ["N", 0.1667, 0.3333, 0.5188], ["N", 0.3333, 0.6667, 0.5188], ["N", 0.3333, 0.1667, 0.5188], ["N", 0.5, 0.5, 0.5188], ["N", 0.6667, 0.8333, 0.5188], ["N", 0.5, 0.0, 0.5188], ["N", 0.6667, 0.3333, 0.5188], ["N", 0.8333, 0.6667, 0.5188], ["N", 0.8333, 0.1667, 0.5188], ["Ga", 0.0, 0.5, 0.4779], ["Ga", 0.1667, 0.8333, 0.4779], ["Ga", 0.0, 0.0, 0.4779], ["Ga", 0.1667, 0.3333, 0.4779], ["Ga", 0.3333, 0.6667, 0.4779], ["Ga", 0.3333, 0.1667, 0.4779], ["Ga", 0.5, 0.5, 0.4779], ["Ga", 0.6667, 0.8333, 0.4779], ["Ga", 0.5, 0.0, 0.4779], ["Ga", 0.6667, 0.3333, 0.4779], ["Ga", 0.8333, 0.6667, 0.4779], ["Ga", 0.8333, 0.1667, 0.4779], ["N", 0.1667, 0.6667, 0.4645], ["N", 0.3333, 1.0, 0.4645], ["N", 0.1667, 0.1667, 0.4645], ["N", 0.3333, 0.5, 0.4645], ["N", 0.5, 0.8333, 0.4645], ["N", 0.5, 0.3333, 0.4645], ["N", 0.6667, 0.6667, 0.4645], ["N", 0.8333, 1.0, 0.4645], ["N", 0.6667, 0.1667, 0.4645], ["N", 0.8333, 0.5, 0.4645], ["N", 0.0, 0.8333, 0.4645], ["N", 1.0, 0.3333, 0.4645], ["Ga", 0.1667, 0.6667, 0.4236], ["Ga", 0.3333, 1.0, 0.4236], ["Ga", 0.1667, 0.1667, 0.4236], ["Ga", 0.3333, 0.5, 0.4236], ["Ga", 0.5, 0.8333, 0.4236], ["Ga", 0.5, 0.3333, 0.4236], ["Ga", 0.6667, 0.6667, 0.4236], ["Ga", 0.8333, 1.0, 0.4236], ["Ga", 0.6667, 0.1667, 0.4236], ["Ga", 0.8333, 0.5, 0.4236], ["Ga", 0.0, 0.8333, 0.4236], ["Ga", 1.0, 0.3333, 0.4236], ["N", 0.0, 0.5, 0.4102], ["N", 0.1667, 0.8333, 0.4102], ["N", 0.0, 0.0, 0.4102], ["N", 0.1667, 0.3333, 0.4102], ["N", 0.3333, 0.6667, 0.4102], ["N", 0.3333, 0.1667, 0.4102], ["N", 0.5, 0.5, 0.4102], ["N", 0.6667, 0.8333, 0.4102], ["N", 0.5, 0.0, 0.4102], ["N", 0.6667, 0.3333, 0.4102], ["N", 0.8333, 0.6667, 0.4102], ["N", 0.8333, 0.1667, 0.4102], ["Ga", 0.0, 0.5, 0.3693], ["Ga", 0.1667, 0.8333, 0.3693], ["Ga", 0.0, 0.0, 0.3693], ["Ga", 0.1667, 0.3333, 0.3693], ["Ga", 0.3333, 0.6667, 0.3693], ["Ga", 0.3333, 0.1667, 0.3693], ["Ga", 0.5, 0.5, 0.3693], ["Ga", 0.6667, 0.8333, 0.3693], ["Ga", 0.5, 0.0, 0.3693], ["Ga", 0.6667, 0.3333, 0.3693], ["Ga", 0.8333, 0.6667, 0.3693], ["Ga", 0.8333, 0.1667, 0.3693], ["N", 0.1667, 0.6667, 0.3559], ["N", 0.3333, 1.0, 0.3559], ["N", 0.1667, 0.1667, 0.3559], ["N", 0.3333, 0.5, 0.3559], ["N", 0.5, 0.8333, 0.3559], ["N", 0.5, 0.3333, 0.3559], ["N", 0.6667, 0.6667, 0.3559], ["N", 0.8333, 1.0, 0.3559], ["N", 0.6667, 0.1667, 0.3559], ["N", 0.8333, 0.5, 0.3559], ["N", 0.0, 0.8333, 0.3559], ["N", 1.0, 0.3333, 0.3559], ["H", 0.3333, 1.0, 0.3346], ["H", 0.1667, 0.1667, 0.3346], ["H", 0.3333, 0.5, 0.3346], ["H", 0.5, 0.8333, 0.3346], ["H", 0.6667, 0.6667, 0.3346], ["H", 0.6667, 0.1667, 0.3346], ["H", 0.8333, 0.5, 0.3346], ["H", 0.0, 0.8333, 0.3346], ["H", 1.0, 0.3333, 0.3346], ["Ga", 0.9977, 0.4943, 0.0011], ["Ga", 0.1655, 0.8327, 0.0018], ["Ga", 0.9976, 0.9951, 0.0002], ["Ga", 0.1716, 0.3303, 0.0016], ["Ga", 0.3266, 0.6653, 0.9964], ["Ga", 0.3357, 0.1592, 0.0001], ["Ga", 0.4959, 0.4982, 0.9985], ["Ga", 0.6668, 0.8316, 0.999], ["Ga", 0.5044, 0.0034, 0.0032], ["Ga", 0.6681, 0.3351, 0.0006], ["Ga", 0.8359, 0.6647, 0.0008], ["Ga", 0.8314, 0.1679, 0.9998], ["N", 0.1641, 0.663, 0.0131], ["N", 0.3335, 0.9966, 0.0153], ["N", 0.1688, 0.1626, 0.0137], ["N", 0.3338, 0.5031, 0.0123], ["N", 0.4969, 0.8288, 0.0119], ["N", 0.4973, 0.3329, 0.0123], ["N", 0.6647, 0.6615, 0.0123], ["N", 0.8321, 0.0007, 0.0126], ["N", 0.6713, 0.1711, 0.015], ["N", 0.8341, 0.4977, 0.0146], ["N", 0.9982, 0.8315, 0.0146], ["N", 0.0033, 0.3282, 0.0135], ["Ga", 0.1669, 0.6661, 0.0539], ["Ga", 0.333, 0.9999, 0.0551], ["Ga", 0.1668, 0.1655, 0.0543], ["Ga", 0.3339, 0.5014, 0.0537], ["Ga", 0.499, 0.8316, 0.0535], ["Ga", 0.4995, 0.3335, 0.0537], ["Ga", 0.6663, 0.6655, 0.0536], ["Ga", 0.8334, 0.0004, 0.0537], ["Ga", 0.668, 0.168, 0.055], ["Ga", 0.8335, 0.4999, 0.0546], ["Ga", 0.9997, 0.8332, 0.0547], ["Ga", 0.0002, 0.3323, 0.0543], ["N", 0.0, 0.5, 0.0677], ["N", 0.1667, 0.8333, 0.0677], ["N", 0.0, 0.0, 0.0677], ["N", 0.1667, 0.3333, 0.0677], ["N", 0.3333, 0.6667, 0.0677], ["N", 0.3333, 0.1667, 0.0677], ["N", 0.5, 0.5, 0.0677], ["N", 0.6667, 0.8333, 0.0677], ["N", 0.5, 0.0, 0.0677], ["N", 0.6667, 0.3333, 0.0677], ["N", 0.8333, 0.6667, 0.0677], ["N", 0.8333, 0.1667, 0.0677], ["Ga", 0.0, 0.5, 0.1086], ["Ga", 0.1667, 0.8333, 0.1086], ["Ga", 0.0, 0.0, 0.1086], ["Ga", 0.1667, 0.3333, 0.1086], ["Ga", 0.3333, 0.6667, 0.1086], ["Ga", 0.3333, 0.1667, 0.1086], ["Ga", 0.5, 0.5, 0.1086], ["Ga", 0.6667, 0.8333, 0.1086], ["Ga", 0.5, 0.0, 0.1086], ["Ga", 0.6667, 0.3333, 0.1086], ["Ga", 0.8333, 0.6667, 0.1086], ["Ga", 0.8333, 0.1667, 0.1086], ["N", 0.1667, 0.6667, 0.1219], ["N", 0.3333, 1.0, 0.1219], ["N", 0.1667, 0.1667, 0.1219], ["N", 0.3333, 0.5, 0.1219], ["N", 0.5, 0.8333, 0.1219], ["N", 0.5, 0.3333, 0.1219], ["N", 0.6667, 0.6667, 0.1219], ["N", 0.8333, 1.0, 0.1219], ["N", 0.6667, 0.1667, 0.1219], ["N", 0.8333, 0.5, 0.1219], ["N", 0.0, 0.8333, 0.1219], ["N", 1.0, 0.3333, 0.1219], ["Ga", 0.1667, 0.6667, 0.1628], ["Ga", 0.3333, 1.0, 0.1628], ["Ga", 0.1667, 0.1667, 0.1628], ["Ga", 0.3333, 0.5, 0.1628], ["Ga", 0.5, 0.8333, 0.1628], ["Ga", 0.5, 0.3333, 0.1628], ["Ga", 0.6667, 0.6667, 0.1628], ["Ga", 0.8333, 1.0, 0.1628], ["Ga", 0.6667, 0.1667, 0.1628], ["Ga", 0.8333, 0.5, 0.1628], ["Ga", 0.0, 0.8333, 0.1628], ["Ga", 1.0, 0.3333, 0.1628], ["N", 0.0, 0.5, 0.1762], ["N", 0.1667, 0.8333, 0.1762], ["N", 0.0, 0.0, 0.1762], ["N", 0.1667, 0.3333, 0.1762], ["N", 0.3333, 0.6667, 0.1762], ["N", 0.3333, 0.1667, 0.1762], ["N", 0.5, 0.5, 0.1762], ["N", 0.6667, 0.8333, 0.1762], ["N", 0.5, 0.0, 0.1762], ["N", 0.6667, 0.3333, 0.1762], ["N", 0.8333, 0.6667, 0.1762], ["N", 0.8333, 0.1667, 0.1762], ["Ga", 0.0, 0.5, 0.2171], ["Ga", 0.1667, 0.8333, 0.2171], ["Ga", 0.0, 0.0, 0.2171], ["Ga", 0.1667, 0.3333, 0.2171], ["Ga", 0.3333, 0.6667, 0.2171], ["Ga", 0.3333, 0.1667, 0.2171], ["Ga", 0.5, 0.5, 0.2171], ["Ga", 0.6667, 0.8333, 0.2171], ["Ga", 0.5, 0.0, 0.2171], ["Ga", 0.6667, 0.3333, 0.2171], ["Ga", 0.8333, 0.6667, 0.2171], ["Ga", 0.8333, 0.1667, 0.2171], ["N", 0.1667, 0.6667, 0.2305], ["N", 0.3333, 1.0, 0.2305], ["N", 0.1667, 0.1667, 0.2305], ["N", 0.3333, 0.5, 0.2305], ["N", 0.5, 0.8333, 0.2305], ["N", 0.5, 0.3333, 0.2305], ["N", 0.6667, 0.6667, 0.2305], ["N", 0.8333, 1.0, 0.2305], ["N", 0.6667, 0.1667, 0.2305], ["N", 0.8333, 0.5, 0.2305], ["N", 0.0, 0.8333, 0.2305], ["N", 1.0, 0.3333, 0.2305], ["H", 0.3333, 1.0, 0.2518], ["H", 0.1667, 0.1667, 0.2518], ["H", 0.3333, 0.5, 0.2518], ["H", 0.5, 0.8333, 0.2518], ["H", 0.6667, 0.6667, 0.2518], ["H", 0.6667, 0.1667, 0.2518], ["H", 0.8333, 0.5, 0.2518], ["H", 0.0, 0.8333, 0.2518], ["H", 1.0, 0.3333, 0.2518], ["O", 0.6232, 0.9267, 0.9262], ["O", 0.2093, 0.3089, 0.9628], ["Al", 0.6197, 0.6403, 0.8264], ["O", 0.4612, 0.9745, 0.7019], ["O", 0.2993, 0.629, 0.623], ["O", 0.1531, 0.0615, 0.7882], ["Al", 0.3623, 0.7102, 0.6609], ["O", 0.3361, 0.8272, 0.9291], ["O", 0.5742, 0.0054, 0.8377], ["Al", 0.239, 0.6899, 0.8717], ["O", 0.5571, 0.6856, 0.924], ["O", 0.2137, 0.8517, 0.7115], ["B", 0.2927, 0.8997, 0.634], ["O", 0.2494, 0.2, 0.8569], ["O", 0.3203, 0.1273, 0.9612], ["O", 0.6374, 0.5092, 0.7102], ["O", 0.2766, 0.2567, 0.7607], ["B", 0.6834, 0.2326, 0.7655], ["O", 0.2174, 0.604, 0.9092], ["O", 0.9014, 0.7133, 0.6243], ["O", 0.9439, 0.1448, 0.6303], ["B", 0.6342, 0.1391, 0.8328], ["O", 0.4958, 0.0819, 0.9182], ["O", 0.8307, 0.1351, 0.7183], ["B", 0.2716, 0.1806, 0.7834], ["Al", 0.1565, 0.4185, 0.8963], ["O", 0.2009, 0.5404, 0.6646], ["Al", 0.9947, 0.033, 0.7749], ["O", 0.6686, 0.1984, 0.7379], ["B", 0.5079, 0.2205, 0.8023], ["O", 0.2902, 0.6308, 0.9584], ["O", 0.8241, 0.206, 0.9606], ["O", 0.0997, 0.9014, 0.9157], ["B", 0.977, 0.6898, 0.892], ["O", 0.9303, 0.3961, 0.88], ["B", 0.4097, 0.3284, 0.6361], ["B", 0.8858, 0.3543, 0.9055], ["O", 0.1665, 0.8812, 0.6217], ["Al", 0.6272, 0.4947, 0.6754], ["B", 0.5616, 0.5735, 0.9345], ["O", 0.0521, 0.7726, 0.8123], ["O", 0.6899, 0.669, 0.7469], ["B", 0.2774, 0.6816, 0.933], ["O", 0.3726, 0.3985, 0.6174], ["O", 0.804, 0.2824, 0.7795], ["O", 0.9964, 0.965, 0.6279], ["O", 0.6736, 0.173, 0.6903], ["O", 0.9418, 0.7814, 0.7208], ["Al", 0.64, 0.1903, 0.9428], ["B", 0.5343, 0.0909, 0.6855], ["B", 0.7677, 0.6041, 0.6366], ["B", 0.0165, 0.8412, 0.6378], ["O", 0.0446, 0.5456, 0.6274], ["O", 0.7226, 0.8956, 0.8715], ["O", 0.7825, 0.5105, 0.6571], ["O", 0.5582, 0.216, 0.777], ["O", 0.54, 0.7363, 0.8265], ["B", 0.4921, 0.1531, 0.6363], ["B", 0.6103, 0.5352, 0.7359], ["O", 0.9257, 0.114, 0.7927], ["O", 0.9886, 0.4554, 0.9636], ["O", 0.0289, 0.3914, 0.8247], ["B", 0.1488, 0.7609, 0.8242], ["O", 0.1803, 0.848, 0.9637], ["O", 0.9798, 0.335, 0.9225], ["B", 0.9368, 0.8697, 0.738], ["Al", 0.1723, 0.1352, 0.9495], ["O", 0.6809, 0.5252, 0.6134], ["O", 0.4698, 0.1208, 0.6646], ["O", 0.7811, 0.2229, 0.8335], ["O", 0.4725, 0.377, 0.6604], ["B", 0.1318, 0.1719, 0.8703], ["O", 0.4518, 0.4911, 0.9569], ["O", 0.4267, 0.818, 0.8769], ["O", 0.953, 0.6251, 0.9196], ["O", 0.2458, 0.7464, 0.834], ["O", 0.4233, 0.9978, 0.6217], ["O", 0.9232, 0.3216, 0.6569], ["B", 0.1634, 0.4314, 0.8361], ["B", 0.3335, 0.8573, 0.7041], ["B", 0.1686, 0.526, 0.6353], ["B", 0.9914, 0.281, 0.64], ["O", 0.7391, 0.6322, 0.794], ["O", 0.0838, 0.2569, 0.8775], ["Al", 0.8726, 0.6641, 0.8209], ["O", 0.5269, 0.47, 0.8365], ["B", 0.1012, 0.0109, 0.9027], ["O", 0.8941, 0.8369, 0.7673], ["B", 0.1911, 0.3683, 0.7172], ["O", 0.978, 0.01, 0.7355], ["O", 0.3286, 0.7283, 0.6993], ["O", 0.6473, 0.5291, 0.9281], ["O", 0.3836, 0.2333, 0.8035], ["O", 0.2439, 0.3921, 0.8231], ["Al", 0.3525, 0.9869, 0.9465], ["O", 0.3823, 0.1948, 0.6261], ["O", 0.5134, 0.0511, 0.9668], ["O", 0.1308, 0.448, 0.7221], ["O", 0.0317, 0.8352, 0.6651], ["O", 0.8012, 0.7543, 0.8375], ["B", 0.6317, 0.7398, 0.6463], ["O", 0.7657, 0.3355, 0.9181], ["Al", 0.9302, 0.4861, 0.6587], ["O", 0.6213, 0.24, 0.6242], ["O", 0.0852, 0.7043, 0.876], ["O", 0.6766, 0.349, 0.9624], ["Al", 0.5744, 0.8593, 0.8518], ["O", 0.2013, 0.5135, 0.8611], ["B", 0.952, 0.0392, 0.6458], ["O", 0.5113, 0.4358, 0.7531], ["Al", 0.0232, 0.7814, 0.9433], ["O", 0.0354, 0.0112, 0.8771], ["Al", 0.1596, 0.574, 0.699], ["O", 0.0225, 0.9926, 0.9628], ["O", 0.8847, 0.7319, 0.8857], ["Al", 0.8504, 0.8517, 0.8691], ["O", 0.8506, 0.5131, 0.833], ["O", 0.9302, 0.0219, 0.6728], ["Al", 0.3594, 0.3359, 0.8343], ["Al", 0.893, 0.3988, 0.8453], ["O", 0.2886, 0.4212, 0.9187], ["O", 0.1742, 0.1398, 0.9139], ["B", 0.7668, 0.7062, 0.7703], ["O", 0.1195, 0.3763, 0.6269], ["Al", 0.9593, 0.107, 0.7054], ["O", 0.5564, 0.2042, 0.827], ["B", 0.7299, 0.1678, 0.7162], ["O", 0.6918, 0.6567, 0.6548], ["O", 0.5255, 0.7284, 0.6615], ["B", 0.9343, 0.3324, 0.9506], ["B", 0.624, 0.8154, 0.9373], ["Al", 0.0501, 0.7702, 0.696], ["O", 0.6889, 0.8246, 0.6239], ["B", 0.3738, 0.3713, 0.7462], ["Al", 0.8942, 0.2414, 0.8035], ["O", 0.0153, 0.5927, 0.6888], ["O", 0.6856, 0.8186, 0.9623], ["O", 0.8743, 0.6576, 0.9638], ["O", 0.3301, 0.4236, 0.7256], ["B", 0.3132, 0.4156, 0.9451], ["Al", 0.4876, 0.9214, 0.9071], ["O", 0.1258, 0.2461, 0.7036], ["O", 0.2929, 0.821, 0.6542], ["Al", 0.7844, 0.5043, 0.9383]]}, "definitions": "The barrier for holes is the channel's valence edge less the insulator's, and that for electrons is the insulator's conduction edge less the channel's. By our own rule, the glass's valence edge passes over one filled level for every 20 anions, which in oxides usually puts it 0.2 to 0.7 eV under the highest, and with nitrogen can put it further. Its conduction edge passes over up to as many empty levels that are spread over fewer than ten atoms.", "run_times": ["r²SCAN and HSE06 on the channel's crystal (4 atoms): 11 s on 16 vCPUs (Intel Xeon).", "melt, quench and vibrations of the glass with PET-MAD, 6 runs (125 atoms): 2,730 to 4,845 s each on 4 vCPUs (AMD EPYC).", "r²SCAN relaxation of the glass in the DFT code, 6 runs (125 atoms): 120 to 436 s each on 16 vCPUs (AMD EPYC, Intel Xeon).", "levels of the glass in the DFT code, once with HSE06 and twice with dielectric-dependent PBE0, 6 runs (125 atoms): 251 to 324 s each on 16 vCPUs (AMD EPYC, Intel Xeon).", "melt and quench of the insulator on the channel with PET-MAD, 10 runs (312 atoms): 1,306 to 6,150 s each on 16 vCPUs (AMD EPYC, Intel Xeon).", "r²SCAN relaxation of the stack in the DFT code, 10 runs (402 atoms): 336 to 803 s each on 16 vCPUs (AMD EPYC, Intel Xeon)."]}